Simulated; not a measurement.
{"material": "amorphous SiO₂/largely crystalline HfO₂ with an oxide layer of 75% Lu and 25% Rb", "family": "dipole layers between amorphous silica and largely crystalline hafnia", "design": {"dopant": "Rb", "codopant": "Lu", "share": 75}, "added_cations_1e14_per_cm2": {"Lu": 5.44, "Rb": 1.81}, "method": "Learned potentials made this structure. NEP89 quenched the two films, and PET-MAD relaxed them, and then, with every mass set to 25 u, melted the middle of the stack at 5000 K, held it at 3200 K for 4.5 ps, cooled it to 1400 K in 9 ps and then to 100 K, and relaxed it. r²SCAN at 500 eV (PAW, Γ point, dipole correction) then relaxed it for up to 12 steps, towards 0.12 eV/Å. Atoms tagged 0 stayed where the potentials put them, and those tagged 2 moved as one body. The undoped stacks' and crystalline oxides' values were calculated beforehand in the DFT code, with the same PAW files. A threshold shift is the vacuum step of a blank, which is the same stack with a layer of HfO₂, less this stack's.", "check_against_measurements": "This method missed its check: for six elements, differences between mean shifts were 0.32 V off, where 0.25 was allowed and predicting no change gives 0.44. That supports a large change's direction, and not its size. The other quantities are unchecked. No measured shift was compared for Lu. No measured shift was compared for Rb.", "limits": "There is no silicon channel, gate metal or fixed charge, and the layer was put at the interface by hand. The potentials have no explicit long-range electrostatics. PET-MAD's energies favour large dipoles more than r²SCAN's do, so it probably exaggerates differences between layers. The slab's free faces can set its gap. The melt's height is fixed by an assumed volume for each oxide, which the added thickness mostly repeats.", "note": "This is one small glass. Its step scatters from glass to glass by 0.6 to 1.2 V, depending on the layer, so only the mean of many is a prediction. A state's shares are as the DFT code divides it among the atoms, and another division would give other shares.", "zero_of_the_shifts": "The blank only adds HfO₂ to HfO₂, which should shift nothing, yet its vacuum step lies 0.26 ± 0.05 V from that of the stack with no layer, for an unknown cause. So the zero of these shifts is unsure by about that much, and those from the blank were mostly more negative than the measured ones.", "threshold_shift_of_all_cells_V": {"mean": -0.663, "standard_error": 0.092, "cells": 127, "mean_from_the_stack_with_no_layer": -0.401}, "r2SCAN": {"vacuum_step_hafnia_less_silica_eV": 0.114, "slab_gap_eV": 3.468, "highest_filled_state_shares": {"O": 0.96, "Si": 0.0, "Hf": 0.04, "Rb": 0.0, "Lu": 0.0}, "lowest_empty_state_shares": {"O": 0.58, "Si": 0.12, "Hf": 0.17, "Rb": 0.06, "Lu": 0.07}, "threshold_shift_V": -1.09, "largest_force_left_eV_per_angstrom": 0.107, "dopants": {"Lu": {"effective_coordination_number": 5.13, "oxygen_bond_angstrom": 2.213, "share_of_its_oxygens_on_Si": 0.32, "share_of_its_oxygens_on_Hf": 0.75}, "Rb": {"effective_coordination_number": 6.41, "oxygen_bond_angstrom": 3.101, "share_of_its_oxygens_on_Si": 0.69, "share_of_its_oxygens_on_Hf": 0.46}}, "Si_O_Si_bridges": 43, "oxygens_on_one_Si": 10, "O_O_bonds": 0}, "structure_from_the_learned_potentials": {"cell_angstrom": [10.5, 10.5, 29.0], "elements": "O O O O O O Si O Si Si Si O O O O O Si Si Si O O O O O O Si Si Si O O O Si O O O O Si O O O O Si O O O O Si Si O O Si Si O O Si O O O O O Si Si Si Si O O O Si O O O Si O O Hf O O Hf O Hf O O O Hf O Hf O O O O Hf O Hf Hf Hf Hf O O O O O O Hf O O O Hf O Hf O O O O Hf O O Hf Hf O O O Hf O O Hf O Hf O O O Hf Hf O O O Hf Hf O O O O Hf O O Rb O O Lu Lu Rb O O O Lu O O Lu O O Lu O Lu", "tags": "101110011011010001010010011000100001011110010000100011110011111001010101211122122221221112212111211211222111121122221212211221122111221221112221111111111111111111", "positions_angstrom": [[8.253, 2.773, 9.639], [5.072, 6.774, 6.354], [7.216, 6.486, 10.293], [8.697, 5.562, 12.214], [1.118, 8.31, 12.2], [7.881, 7.636, 6.016], [1.552, 8.604, 6.359], [4.594, 6.772, 9.843], [3.298, 5.782, 9.577], [4.148, 9.952, 6.191], [9.109, 9.895, 14.15], [5.876, 8.838, 10.512], [2.979, 3.093, 6.261], [3.693, 2.529, 12.163], [3.766, 5.393, 8.083], [9.77, 1.144, 8.448], [4.413, 2.364, 6.492], [6.502, 8.014, 14.446], [8.202, 1.289, 8.852], [3.527, 4.432, 10.457], [1.189, 4.68, 7.843], [5.832, 3.13, 6.184], [2.148, 0.522, 12.534], [2.469, 7.542, 7.223], [9.342, 5.638, 5.295], [2.495, 7.487, 12.634], [3.512, 0.903, 11.833], [9.357, 4.074, 5.742], [6.7, 7.83, 8.208], [0.802, 9.751, 7.222], [1.685, 6.234, 9.61], [0.252, 5.694, 8.704], [4.373, 0.968, 5.644], [9.897, 6.681, 7.703], [2.63, 5.498, 5.76], [9.44, 7.828, 10.799], [3.447, 0.871, 8.645], [7.655, 2.62, 12.271], [0.417, 9.91, 9.977], [5.723, 2.843, 10.497], [3.589, 8.244, 11.703], [7.42, 2.819, 6.464], [1.883, 1.278, 8.462], [5.22, 4.539, 12.559], [0.444, 3.66, 5.654], [4.423, 2.023, 8.081], [1.805, 4.212, 6.386], [0.62, 0.262, 8.462], [7.674, 9.192, 14.475], [3.784, 10.035, 7.784], [9.432, 7.019, 6.163], [6.34, 7.835, 6.63], [4.783, 0.0, 12.377], [9.701, 5.357, 9.864], [6.068, 7.457, 9.68], [2.788, 8.093, 14.141], [8.34, 2.939, 5.056], [7.462, 1.465, 7.397], [5.868, 8.125, 12.973], [3.614, 0.686, 10.227], [4.632, 3.654, 11.355], [8.748, 6.34, 10.83], [5.029, 8.952, 11.885], [3.541, 6.37, 6.809], [8.438, 3.956, 7.14], [7.361, 0.664, 10.111], [2.795, 9.296, 5.486], [7.213, 2.247, 10.796], [5.598, 9.187, 6.066], [9.657, 9.836, 12.557], [0.24, 7.899, 5.62], [10.431, 9.011, 11.31], [7.819, 3.082, 21.926], [9.025, 4.818, 17.954], [4.831, 6.526, 19.668], [4.283, 6.578, 17.741], [7.819, 10.083, 21.926], [3.98, 1.328, 22.423], [1.307, 1.206, 15.369], [1.315, 6.577, 23.518], [7.863, 1.33, 23.883], [10.347, 6.579, 22.124], [10.346, 3.079, 22.126], [4.791, 4.471, 16.687], [2.61, 4.828, 23.894], [1.316, 3.077, 23.519], [9.274, 7.275, 17.412], [2.995, 3.861, 17.535], [5.333, 3.483, 18.522], [7.862, 4.829, 23.881], [6.57, 3.076, 23.513], [6.682, 5.96, 19.487], [9.233, 4.828, 22.41], [3.487, 3.028, 19.468], [9.771, 6.427, 19.271], [10.135, 3.06, 19.325], [0.169, 1.327, 23.939], [8.833, 3.998, 14.873], [9.915, 1.081, 20.289], [5.423, 1.326, 23.944], [3.881, 1.14, 17.852], [9.131, 0.953, 14.601], [1.316, 10.076, 23.519], [0.168, 4.828, 23.94], [2.569, 6.581, 21.937], [3.736, 5.707, 15.366], [10.268, 2.546, 15.296], [9.15, 4.679, 20.309], [7.249, 4.144, 18.82], [10.345, 10.077, 22.127], [6.274, 10.13, 18.745], [10.392, 10.16, 18.096], [5.094, 10.077, 22.131], [6.569, 6.576, 23.512], [2.61, 1.331, 23.895], [5.422, 8.326, 23.944], [3.501, 7.577, 16.059], [9.233, 1.328, 22.411], [0.788, 5.052, 18.904], [2.568, 3.082, 21.936], [7.82, 6.581, 21.926], [0.409, 8.429, 17.075], [8.218, 2.333, 18.907], [2.61, 8.33, 23.892], [3.982, 8.327, 22.421], [9.264, 8.555, 20.233], [1.369, 4.751, 16.996], [5.422, 4.827, 23.944], [7.862, 8.329, 23.88], [4.708, 3.295, 15.178], [4.39, 10.301, 19.312], [0.622, 9.723, 20.003], [0.168, 8.326, 23.941], [5.094, 3.077, 22.131], [6.755, 4.741, 16.879], [6.57, 10.076, 23.513], [9.233, 8.327, 22.41], [2.457, 5.906, 12.668], [2.329, 10.037, 19.134], [4.318, 8.368, 20.209], [5.094, 6.576, 22.129], [3.98, 4.827, 22.422], [2.568, 10.083, 21.936], [4.269, 1.428, 20.388], [0.144, 3.176, 11.352], [1.246, 3.974, 15.02], [2.249, 9.263, 16.416], [8.091, 10.47, 19.613], [8.399, 5.712, 16.123], [6.057, 0.88, 16.02], [5.343, 8.322, 15.55], [3.863, 4.872, 20.272], [7.132, 6.528, 14.606], [1.617, 9.936, 14.264], [10.239, 9.091, 15.064], [1.486, 6.702, 16.519], [7.329, 4.476, 13.299], [0.809, 7.828, 19.018], [0.129, 2.868, 17.226], [3.234, 4.291, 13.896], [1.593, 2.332, 19.261], [1.84, 0.947, 17.484]]}, "structure_after_r2SCAN": {"cell_angstrom": [10.5, 10.5, 29.0], "elements": "O O O O O O Si O Si Si Si O O O O O Si Si Si O O O O O O Si Si Si O O O Si O O O O Si O O O O Si O O O O Si Si O O Si Si O O Si O O O O O Si Si Si Si O O O Si O O O Si O O Hf O O Hf O Hf O O O Hf O Hf O O O O Hf O Hf Hf Hf Hf O O O O O O Hf O O O Hf O Hf O O O O Hf O O Hf Hf O O O Hf O O Hf O Hf O O O Hf Hf O O O Hf Hf O O O O Hf O O Rb O O Lu Lu Rb O O O Lu O O Lu O O Lu O Lu", "tags": "101110011011010001010010011000100001011110010000100011110011111001010101211122122221221112212111211211222111121122221212211221122111221221112221111111111111111111", "positions_angstrom": [[8.281, 2.772, 9.64], [5.072, 6.774, 6.354], [7.242, 6.51, 10.285], [8.67, 5.53, 12.225], [1.201, 8.372, 12.14], [7.881, 7.636, 6.016], [1.552, 8.604, 6.359], [4.599, 6.782, 9.846], [3.291, 5.803, 9.573], [4.148, 9.952, 6.191], [9.291, 10.083, 14.043], [5.931, 8.891, 10.435], [2.979, 3.093, 6.261], [3.861, 2.607, 12.143], [3.766, 5.393, 8.083], [9.77, 1.144, 8.448], [4.413, 2.364, 6.492], [6.682, 8.244, 14.368], [8.202, 1.289, 8.852], [3.497, 4.407, 10.383], [1.189, 4.68, 7.843], [5.832, 3.13, 6.184], [2.226, 0.652, 12.439], [2.469, 7.542, 7.223], [9.342, 5.638, 5.295], [2.622, 7.642, 12.554], [3.621, 1.004, 11.796], [9.357, 4.074, 5.742], [6.7, 7.83, 8.208], [0.802, 9.751, 7.222], [1.684, 6.26, 9.582], [0.252, 5.694, 8.704], [4.373, 0.968, 5.644], [9.897, 6.681, 7.703], [2.63, 5.498, 5.76], [9.485, 7.804, 10.833], [3.447, 0.871, 8.645], [7.567, 2.63, 12.275], [0.445, 9.885, 9.922], [5.757, 2.88, 10.356], [3.677, 8.432, 11.614], [7.42, 2.819, 6.464], [1.883, 1.278, 8.462], [5.315, 4.711, 12.307], [0.444, 3.66, 5.654], [4.423, 2.023, 8.081], [1.805, 4.212, 6.386], [0.62, 0.262, 8.462], [7.827, 9.453, 14.371], [3.784, 10.035, 7.784], [9.432, 7.019, 6.163], [6.34, 7.835, 6.63], [4.905, 0.124, 12.335], [9.707, 5.354, 9.866], [6.082, 7.464, 9.686], [2.94, 8.244, 14.047], [8.34, 2.939, 5.056], [7.462, 1.465, 7.397], [6.001, 8.267, 12.906], [3.683, 0.723, 10.207], [4.698, 3.718, 11.221], [8.755, 6.323, 10.86], [5.138, 9.076, 11.829], [3.541, 6.37, 6.809], [8.438, 3.956, 7.14], [7.36, 0.681, 10.112], [2.795, 9.296, 5.486], [7.206, 2.268, 10.778], [5.598, 9.187, 6.066], [9.746, 9.936, 12.442], [0.24, 7.899, 5.62], [10.48, 9.013, 11.268], [8.241, 3.325, 21.726], [9.495, 5.108, 17.721], [5.265, 6.775, 19.51], [4.676, 6.792, 17.568], [8.24, 10.326, 21.727], [4.402, 1.571, 22.223], [1.611, 1.416, 15.239], [1.737, 6.82, 23.318], [8.284, 1.573, 23.684], [10.769, 6.822, 21.925], [10.768, 3.322, 21.927], [5.226, 4.848, 16.55], [3.031, 5.071, 23.695], [1.737, 3.32, 23.319], [9.546, 7.574, 17.313], [3.413, 4.091, 17.296], [5.777, 3.747, 18.286], [8.284, 5.073, 23.682], [6.991, 3.32, 23.313], [7.111, 6.23, 19.305], [9.654, 5.071, 22.211], [3.924, 3.277, 19.25], [10.136, 6.679, 19.127], [10.552, 3.278, 19.219], [0.591, 1.571, 23.739], [9.071, 4.116, 14.78], [10.33, 1.336, 20.121], [5.845, 1.57, 23.744], [4.263, 1.369, 17.641], [9.432, 1.144, 14.453], [1.737, 10.32, 23.319], [0.59, 5.072, 23.741], [2.991, 6.824, 21.737], [3.97, 5.946, 15.24], [10.571, 2.77, 15.203], [9.504, 4.914, 20.1], [7.71, 4.426, 18.621], [10.767, 10.32, 21.928], [6.686, 10.411, 18.552], [10.725, 10.406, 17.974], [5.515, 10.321, 21.932], [6.991, 6.82, 23.312], [3.032, 1.574, 23.696], [5.844, 8.57, 23.744], [3.731, 7.8, 15.953], [9.654, 1.571, 22.211], [1.196, 5.272, 18.804], [2.989, 3.325, 21.736], [8.242, 6.824, 21.726], [0.68, 8.661, 16.961], [8.649, 2.595, 18.698], [3.032, 8.573, 23.693], [4.404, 8.57, 22.222], [9.669, 8.778, 20.057], [1.707, 4.947, 16.906], [5.844, 5.07, 23.744], [8.283, 8.572, 23.681], [5.451, 3.833, 14.865], [4.795, 10.547, 19.11], [1.038, 9.952, 19.852], [0.59, 8.569, 23.741], [5.515, 3.32, 21.932], [7.181, 5.117, 16.746], [6.991, 10.319, 23.313], [9.655, 8.57, 22.211], [2.654, 6.062, 12.534], [2.725, 10.268, 18.96], [4.743, 8.618, 20.007], [5.516, 6.82, 21.93], [4.402, 5.07, 22.223], [2.989, 10.327, 21.737], [4.685, 1.676, 20.175], [0.061, 3.126, 11.424], [1.524, 4.183, 14.889], [2.506, 9.496, 16.276], [8.535, 10.702, 19.384], [8.833, 5.997, 15.892], [6.455, 1.188, 15.888], [5.524, 8.61, 15.448], [4.311, 5.104, 20.068], [7.343, 6.787, 14.566], [1.787, 10.103, 14.194], [10.413, 9.254, 14.947], [1.724, 6.902, 16.406], [7.258, 4.449, 13.419], [1.196, 8.068, 18.85], [0.5, 3.073, 17.109], [3.52, 4.553, 13.774], [2.022, 2.593, 19.079], [2.201, 1.18, 17.333]]}, "run_times": ["melt and quench of 2 cells with the learned potential PET-MAD, 64 runs (162 atoms): 2,003 to 5,338 s each on 4 vCPUs (AMD EPYC, Intel Xeon).", "r²SCAN relaxation, 128 runs (162 atoms): 145 to 901 s each on 16 vCPUs (AMD EPYC, Intel Xeon).", "HSE06 single point, 4 runs (162 atoms): 586 to 920 s each on 16 vCPUs (AMD EPYC, Intel Xeon)."]}